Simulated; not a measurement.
{"formula": "C7H10BrNO4S", "space_group": "P-1", "property": "relaxed structure and formation energy", "method": {"name": "r²SCAN+rVV10", "program": "dft", "known_error": "On molecular and organic crystals with hydrogen in our tests, none with a Hubbard U, it put 14 formation energies 0.1 eV per atom below their measured enthalpies, and made volumes 5% too small, on average. Its competing phases and elements may have used any of our builds. Put on one zero, their energies agreed within 0.13 meV per atom in nine of ten, but about one magnetic run in fifty ended in another state."}, "notes": ["The hull is built from a list of measured and predicted phases of these elements, in the same method. Most of those were relaxed by a learned potential and then loosely by DFT, which in a few left the potential's cell as it was.", "The formation energy leaves out zero-point energy, which matters with so much hydrogen, and in our tests those of compounds rich in N–H bonds lay 0.06 to 0.19 eV per atom below their measured enthalpies.", "The cohesive energy is relative to free atoms, and not to free molecules.", "An organic compound can lie far above the hull and still keep, since its bonds change only over high barriers.", "The groups are judged by their atoms' distances, and leave out bonds to metals.", "A label such as C1 counts that element's sites, in the structure's order.", "The formation energy is relative to graphite, H₂ molecules, O₂ molecules, N₂ molecules, orthorhombic S₈ and solid Br₂.", "Our list of phases has no other structure of this formula, so none was compared.", "In a crystal of molecules, the gap in r²SCAN+rVV10 was typically 35 to 45% narrower than by G₀W₀ in our tests."], "values": {"formation_energy_eV_per_atom": -0.45, "energy_above_hull_meV_per_atom": 186, "cohesive_energy_eV_per_atom": 4.54, "band_gap_eV": 4.17, "gap_is_direct": false, "least_direct_gap_eV": 4.38, "density_g_per_cm3": 1.95, "volume_Å3_per_atom": 10.06, "magnetic_order": "none", "covalent_groups_of_non_metals_per_formula_unit": {"C7H9BrN": 1, "HSO4": 1}, "dimensions_of_bonding": 0, "is_polar": false, "nearest_neighbours_Å": {"H–O": 1.0, "H–N": 1.03, "C–H": 1.08, "C–C": 1.38, "O–S": 1.45, "C–Br": 1.9}, "neighbours": {"C1": "2 C at 1.39 and 1.40 Å (123° apart) and 1 Br at 1.90 Å", "C2": "3 C (2 at 1.40 and 1 at 1.50 Å)", "C3, C4 and C7": "1 H at 1.08 to 1.09 Å and 2 C at 1.38 to 1.40 Å (C–C–C 118 to 121°)", "C5": "3 H at 1.09 Å and 1 C at 1.50 Å", "C6": "2 C at 1.38 and 1.39 Å and 1 N at 1.46 Å", "H1, H2, H3, H5, H7 and H8": "1 C at 1.08 to 1.09 Å", "H4": "1 O at 1.00 Å, facing 1 O at 1.63 Å (O–H···O 168°)", "H6": "1 N at 1.03 Å, facing 1 O at 1.88 Å (N–H···O 147°)", "H9 and H10": "1 N at 1.04 Å, facing 1 O at 1.72 to 1.73 Å (N–H···O 164 to 174°)", "O1, O3 and O4": "1 S at 1.45 to 1.47 Å", "O2": "1 H at 1.00 Å and 1 S at 1.58 Å", "N": "3 H (1 at 1.03 and 2 at 1.04 Å) and 1 C at 1.46 Å", "S": "4 O at 1.45 to 1.58 Å", "Br": "1 C at 1.90 Å"}, "lowest_mixture_of_other_formulas": [{"formula": "H2O", "space_group": "R-3", "share_of_atoms": 0.375, "formation_energy_eV_per_atom": -1.067, "structure_is_from": "the Materials Project"}, {"formula": "C", "share_of_atoms": 0.271}, {"formula": "NH4Br", "space_group": "P-43m", "share_of_atoms": 0.25, "formation_energy_eV_per_atom": -0.6, "structure_is_from": "the Materials Project"}, {"formula": "CO2", "space_group": "Pa-3", "share_of_atoms": 0.062, "formation_energy_eV_per_atom": -1.384, "structure_is_from": "the Materials Project"}, {"formula": "S", "share_of_atoms": 0.042}], "energy_above_that_mixture_meV_per_atom": 186}, "measured": ["Measured at 298 K: a = 4.945 Å, b = 6.408 Å, c = 16.674 Å, α = 98.92°, β = 96.22° and γ = 100.01° (Zhang, Acta Crystallographica E, 2009; COD 2223529). The relaxed volume is 5.2% smaller. In the measured cell, the relaxed fractional coordinates put every atom but H within 0.23 Å of its measured place, and every H within 0.35 Å. A measured place of H is often rough, above all where it was found with X-rays, which hardly see H and put it too near the atom that it is bonded to.", "Measured: volume 10.61 Å³/atom (298 K, diffraction)."], "structure": {"cell": {"a": 4.88, "b": 6.317, "c": 16.179, "alpha": 97.51, "beta": 94.95, "gamma": 100.74}, "sites": [["C", "2i", 0.0244, 0.1188, 0.362], ["C", "2i", 0.0523, 0.9145, 0.3224], ["C", "2i", 0.1146, 0.166, 0.7537], ["C", "2i", 0.1604, 0.7629, 0.6707], ["C", "2i", 0.2502, 0.7864, 0.3579], ["C", "2i", 0.295, 0.046, 0.7874], ["C", "2i", 0.3229, 0.8457, 0.747], ["H", "2i", 0.0966, 0.3223, 0.7874], ["H", "2i", 0.1774, 0.6071, 0.637], ["H", "2i", 0.1893, 0.739, 0.4175], ["H", "2i", 0.2491, 0.5814, 0.9636], ["H", "2i", 0.2527, 0.64, 0.3143], ["H", "2i", 0.3229, 0.1558, 0.9146], ["H", "2i", 0.4665, 0.7546, 0.774], ["H", "2i", 0.4629, 0.884, 0.3714], ["H", "2i", 0.4127, 0.9658, 0.1131], ["H", "2i", 0.421, 0.7135, 0.1333], ["O", "2i", 0.1243, 0.0808, 0.0937], ["O", "2i", 0.2202, 0.7144, 0.9392], ["O", "2i", 0.2232, 0.3501, 0.9995], ["O", "2i", 0.2185, 0.4688, 0.1477], ["N", "2i", 0.4544, 0.1343, 0.8688], ["S", "2i", 0.1064, 0.2974, 0.0769], ["Br", "2i", 0.2536, 0.2452, 0.464]], "relaxed_in": "r²SCAN+rVV10", "before_relaxation": {"source": "a measured one from the Crystallography Open Database", "space_group": "P-1", "cell": {"a": 4.945, "b": 6.408, "c": 16.674, "alpha": 98.92, "beta": 96.22, "gamma": 100.01}, "sites": [["C", "2i", 0.0271, 0.126, 0.3613], ["C", "2i", 0.0593, 0.9282, 0.3206], ["C", "2i", 0.0984, 0.148, 0.7552], ["C", "2i", 0.1556, 0.758, 0.6705], ["C", "2i", 0.2547, 0.7971, 0.3549], ["C", "2i", 0.2767, 0.0296, 0.788], ["C", "2i", 0.3085, 0.8357, 0.7465], ["H", "2i", 0.0846, 0.2807, 0.7844], ["H", "2i", 0.1753, 0.6277, 0.6406], ["H", "2i", 0.2043, 0.7638, 0.4061], ["H", "2i", 0.2257, 0.5932, 0.9558], ["H", "2i", 0.2431, 0.6659, 0.3169], ["H", "2i", 0.3143, 0.1218, 0.9061], ["H", "2i", 0.4304, 0.7582, 0.7691], ["H", "2i", 0.4411, 0.8782, 0.3635], ["H", "2i", 0.4548, 0.9741, 0.1182], ["H", "2i", 0.4692, 0.7561, 0.1299], ["O", "2i", 0.1463, 0.1055, 0.0961], ["O", "2i", 0.1927, 0.6969, 0.9359], ["O", "2i", 0.223, 0.346, 0.9995], ["O", "2i", 0.2488, 0.4892, 0.1416], ["N", "2i", 0.4318, 0.1134, 0.8694], ["S", "2i", 0.1268, 0.3124, 0.0766], ["Br", "2i", 0.2433, 0.2473, 0.4641]]}}, "notes_on_the_results": {"notes": ["DFT reaches this structure both by itself and after a learned potential has taken the relaxation's first steps. No distortion of lower symmetry was looked for, except any that an order of spins or orbitals brings, so the crystal may be unstable against one.", "Its volume ends 5% smaller than in the measured structure from which it began. The calculation leaves out thermal and zero-point expansion.", "The strongest bonds, judged by their lengths, form separate C₇H₉NBr and HSO₄ groups, and the shortest contact between those is H–O at 1.63 Å. That joins two of one kind of part, and not parts of different kinds. Between atoms other than H it is O–O at 2.62 Å.", "No moments survive from a start with parallel spins.", "The band gap is indirect, from the zone-boundary point k = (0.5, −0.5, 0) to the zone-boundary point k = (0, 0.5, −0.5). The least direct gap lies at the zone-boundary point k = (0.5, −0.5, 0). Here k is in the reciprocal axes of the conventional cell."]}, "run_times": {"relaxation_and_ground_state": ["The learned potential PET-MAD, first guess at the structure, which DFT may not use (48 atoms): 25 s on 4 vCPUs (Intel Xeon).", "r²SCAN+rVV10 single point, 2 runs (48 atoms, 24 k-points, spin-polarised): 12 to 20 s each on 16 vCPUs.", "r²SCAN+rVV10 relaxation, 3 runs (48 atoms): from 17 s (12 k-points, 12 steps) to 43 s (80 k-points, 2 steps) on 16 vCPUs, summing to 84 s.", "r²SCAN+rVV10 single point with band energies, 2 runs (48 atoms, 24 k-points): 12 s (bands at 14 k-points) and 23 s (bands at 69 k-points) on 16 vCPUs (Intel Xeon).", "Together these used 42 vCPU-minutes."]}}